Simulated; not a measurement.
{"formula": "Cu6Zn2Ga", "space_group": "C2/m", "property": "plasma frequency and Fermi velocity", "method": {"name": "r²SCAN", "program": "The DFT code and BoltzTraP2 26.3.1", "known_error": "In our tests on 28 metals, its plasma frequencies missed the measured ones by 13% in the median and were mostly too high, most of all in the magnets Fe and FeSn, at 1.7 and 2.6 times the measured."}, "notes": ["BoltzTraP2 interpolated the bands from 3588 irreducible k-points. The sums over the Fermi surface are at 300 K, without spin–orbit coupling. The plasma frequency is Drude's, unscreened. All electrons are taken to have one mean free path λ, which isn't calculated. Correlations that make electrons heavier are left out."], "values": {"plasma_frequency_eV": 8.4, "rms_fermi_velocity_1e5_m_per_s": 11.1, "resistivity_times_mean_free_path_1e-16_ohm_m2": 7.91, "lowest_plasma_frequency_eV": 8.0, "highest_plasma_frequency_eV": 8.92, "resistivity_times_mean_free_path_along_best_axis_1e-16_ohm_m2": 7.16, "resistivity_times_mean_free_path_along_worst_axis_1e-16_ohm_m2": 8.61}, "structure": {"cell": {"a": 7.947, "b": 3.754, "c": 7.681, "beta": 105.92}, "sites": [["Cu", "4i", 0.002, 0, 0.3362], ["Cu", "4i", 0.3339, 0, 0.1113], ["Cu", "4i", 0.3368, 0, 0.4451], ["Zn", "4i", 0.3265, 0, 0.7652], ["Ga", "2a", 0, 0, 0]], "relaxed_in": "r²SCAN", "starting_structure": "a calculated one from the Alexandria database"}, "ground_state": {"method": "r²SCAN", "program": "dft", "energy_above_hull_meV_per_atom": 29, "magnetic_order": "none"}, "notes_on_the_results": {"notes": ["The plasma frequency is 8.92 eV at 16° from [10−1], 8.26 along b and 8.00 at 18° from [101], with a root mean square of 8.40. On their own k-mesh, these sums have 0.27 states per eV and atom at the Fermi level.", "The resistivity times λ is 7.16 × 10⁻¹⁶ Ω m² at 14° from a, 8.11 along b and 8.61 at 14° from the normal to the ab plane, with a harmonic mean of 7.91."]}, "run_times": {"this_property": ["r²SCAN single point with band energies, 11 runs (9 atoms, 450 k-points): from 11 s (bands at 184 k-points) to 26 s (bands at 897 k-points) on 16 vCPUs (AMD EPYC), summing to 3.3 min.", "BoltzTraP2, band interpolation and Boltzmann transport, 3 runs (9 atoms, 6 bands): from 13 s (184 irreducible k-points) to 20 s (1,363 irreducible k-points) on 4 vCPUs (AMD EPYC), summing to 46 s.", "BoltzTraP2, band interpolation and Boltzmann transport (9 atoms, 6 bands, 3,588 irreducible k-points): 36 s on 32 vCPUs (AMD EPYC).", "Together these used 75 vCPU-minutes."]}}